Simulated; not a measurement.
{"formula": "BiBO3", "space_group": "P2_1/c", "property": "quasiparticle band gap", "method": {"name": "G₀W₀ from r²SCAN, without phonons or spin–orbit coupling, but for the values that name the coupling", "program": "dft", "known_error": "In our tests on nine simple compounds of Tl, Pb or Bi, G₀W₀ from r²SCAN was 0.3 eV too wide on average with spin–orbit coupling."}, "notes": ["For the gap with spin–orbit coupling, each band edge is moved as the coupling moves it in r²SCAN.", "Excitons absorb light below this gap: by some tens of meV in a covalent semiconductor, by up to several tenths of an eV in an oxide, and by 1 to 4 eV where molecular ions or separate groups, such as NO₂⁻ or VO₄³⁻, hold them.", "The DFT code gives the quasiparticle levels, and our own scripts extrapolate them in plane waves and k-points and interpolate them onto a denser mesh of k-points.", "Coordinates of k are in the reciprocal axes of the conventional cell."], "caution": "Some of these results are doubtful; see the notes after them.", "structure": {"cell": {"a": 6.616, "b": 5.052, "c": 8.321, "beta": 109.25}, "sites": [["Bi", "4e", 0.2414, 0.2395, 0.1237], ["B", "4e", 0.2895, 0.7472, 0.8878], ["O", "4e", 0.1651, 0.6229, 0.4663], ["O", "4e", 0.2614, 0.0223, 0.363], ["O", "4e", 0.4296, 0.615, 0.3281]], "relaxed_in": "r²SCAN", "starting_structure": "a measured one from the Crystallography Open Database"}, "values": {"band_gap_eV": 5.13, "gap_type": "indirect, but nearly direct", "valence_top_at": "zone-boundary point k = (0.5, 0, 0)", "conduction_bottom_at": "zone-boundary point k = (0.5, 0.5, 0)", "least_direct_gap_eV": 5.15, "least_direct_gap_at": "zone-boundary point k = (0.5, 0, 0)", "numerical_error_eV": 0.09, "quasiparticle_weight_at_valence_top": 0.79, "quasiparticle_weight_at_conduction_bottom": 0.83, "gap_between_the_same_states_in_r²SCAN_eV": 3.7, "gap_between_the_same_states_with_bare_exchange_eV": 11.2, "band_gap_with_spin_orbit_eV": 4.67, "gap_type_with_spin_orbit": "indirect", "conduction_bottom_with_spin_orbit_at": "near k = (0.46, 0.48, −0.13)", "least_direct_gap_with_spin_orbit_eV": 4.77}, "ground_state": {"method": "r²SCAN", "program": "dft", "energy_above_hull_meV_per_atom": 0, "band_gap_eV": 3.69, "band_gap_with_spin_orbit_eV": 3.23, "magnetic_order": "none"}, "notes_on_the_results": {"notes": ["Other k-points, in another valley or along a flat band, lie so near an edge in energy that whether the gap is direct is too close to tell. Taken at face value, the conduction band is 0.01 eV higher at the zone-boundary point k = (0.5, 0, 0) than at the zone-boundary point k = (0.5, 0.5, 0).", "In r²SCAN the conduction-band bottom is at the zone-boundary point k = (0.5, 0, 0), where G₀W₀'s band is too near its own bottom to tell which is lower.", "On 18 k-points, with the screening and the empty bands cut off at 100 eV, G₀W₀'s gap is an unconverged 4.77 eV. Extrapolating the mesh, from 12 and 18 points, changes that by −0.03 eV. Extrapolating the basis, by runs with harder PAW files and cutoffs of up to 260 eV on a coarser mesh, and by a remainder that is fitted to higher cutoffs in small cells, changes it by +0.40 eV. An edge lies between the mesh's points, where the correction is interpolated. The numerical error is about ±0.09 eV, mostly from the basis."]}, "run_times": {"this_property": ["G₀W₀@r²SCAN quasiparticle energies with their ground state, 4 runs (20 atoms): from 11 s (2 k-points, 668 bands, 100 eV screening cutoff) to 40 s (2 k-points, 1,352 bands, 165 eV screening cutoff) on 4 vCPUs (AMD EPYC), summing to 1.7 min.", "G₀W₀@r²SCAN quasiparticle energies with their ground state, 2 runs (20 atoms): 17 s (18 k-points, 668 bands, 100 eV screening cutoff) and 29 s (2 k-points, 2,587 bands, 260 eV screening cutoff) on 16 vCPUs (AMD EPYC).", "r²SCAN single point with band energies, 2 runs (20 atoms, 36 k-points): 9 s (bands at 1 k-point) and 10 s (bands at 10 k-points) on 4 vCPUs (AMD EPYC).", "r²SCAN+SOC single point with band energies (20 atoms, 36 k-points, with a search for the band edges over many further k-points): 19 s on 16 vCPUs (AMD EPYC).", "Together these used 25 vCPU-minutes."]}}